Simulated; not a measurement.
{"formula": "CaHfNi2Al4", "space_group": "Amm2", "property": "plasma frequency and Fermi velocity", "method": {"name": "r²SCAN", "program": "The DFT code and BoltzTraP2 26.3.1", "known_error": "In our tests on 28 metals, its plasma frequencies missed the measured ones by 13% in the median and were mostly too high, most of all in the magnets Fe and FeSn, at 1.7 and 2.6 times the measured."}, "notes": ["BoltzTraP2 interpolated the bands from 684 irreducible k-points. The sums over the Fermi surface are at 300 K, without spin–orbit coupling. The plasma frequency is Drude's, unscreened. All electrons are taken to have one mean free path λ, which isn't calculated. Correlations that make electrons heavier are left out."], "values": {"plasma_frequency_eV": 3.59, "rms_fermi_velocity_1e5_m_per_s": 4.24, "resistivity_times_mean_free_path_1e-16_ohm_m2": 18.0, "lowest_plasma_frequency_eV": 2.57, "highest_plasma_frequency_eV": 4.66, "resistivity_times_mean_free_path_along_best_axis_1e-16_ohm_m2": 11.4, "resistivity_times_mean_free_path_along_worst_axis_1e-16_ohm_m2": 32.1}, "structure": {"cell": {"a": 6.771, "b": 3.996, "c": 9.761}, "sites": [["Ca", "2a", 0, 0, 0], ["Hf", "2b", 0.5, 0, 0.1267], ["Ni", "2a", 0, 0, 0.2769], ["Ni", "2b", 0.5, 0, 0.8521], ["Al", "4c", 0.2037, 0, 0.715], ["Al", "4c", 0.3085, 0, 0.4104]], "relaxed_in": "r²SCAN", "starting_structure": "a calculated one from the Open Quantum Materials Database"}, "ground_state": {"method": "r²SCAN", "program": "dft", "energy_above_hull_meV_per_atom": 61, "magnetic_order": "none"}, "notes_on_the_results": {"notes": ["The plasma frequency is 4.66 eV along b, 3.22 along c and 2.57 along a, with a root mean square of 3.59. On their own k-mesh, these sums have 0.45 states per eV and atom at the Fermi level.", "The resistivity times λ is 11.4 × 10⁻¹⁶ Ω m² along b, 20.8 along c and 32.1 along a, with a harmonic mean of 18.0."]}, "run_times": {"this_property": ["r²SCAN single point with band energies (8 atoms, 320 k-points, bands at 108 k-points): 23 s on 4 vCPUs (AMD EPYC).", "r²SCAN single point with band energies, 4 runs (8 atoms, 320 k-points): from 11 s (bands at 283 k-points) to 16 s (bands at 684 k-points) on 16 vCPUs (AMD EPYC), summing to 58 s.", "BoltzTraP2, band interpolation and Boltzmann transport, 3 runs (8 atoms, 4 bands): from 3 s (108 irreducible k-points) to 5 s (684 irreducible k-points) on 4 vCPUs (Intel Xeon), summing to 12 s.", "Together these used 18 vCPU-minutes."]}}